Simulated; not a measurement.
{"formula": "NiS2", "space_group": "Pa-3", "property": "relaxed structure and ground state", "method": {"name": "PBEsol", "program": "dft", "in_general": "The crystal is relaxed with density functional theory in a plane-wave PAW code, using PBEsol, a GGA functional, with spin. DFT starts from a learned potential's guess (PET-MAD or PET-OMat) where that lies near the starting structure, and from the starting structure too where the guess goes far. A few collinear magnetic orders are tried wherever a moment survives, and the relaxation keeps the starting symmetry unless such an order lowers it. All this is at 0 K, for perfectly ordered crystals, without zero-point energy, spin–orbit coupling, a Hubbard U or long-range dispersion forces.", "caveats": ["The ground state's runs didn't search the filling of the open d or f shell, so a state of lower energy, perhaps with a gap, may have been missed."]}, "structure": {"cell": {"a": 5.518}, "sites": [["Ni", "4a", 0, 0, 0], ["S", "8c", 0.3902, 0.3902, 0.3902]], "relaxed_in": "PBEsol", "starting_structure": "a measured one from the Crystallography Open Database", "before_relaxation": {"space_group": "Pa-3", "cell": {"a": 5.686}, "sites": [["Ni", "4a", 0, 0, 0], ["S", "8c", 0.3948, 0.3948, 0.3948]]}}, "values": {"volume_Å3_per_atom": 14.0, "density_g_per_cm3": 4.86, "formation_energy_eV_per_atom": -0.37, "band_gap_eV": 0.0, "magnetic_order": "antiferromagnetic", "net_spin_moment_μB_per_formula_unit": 0.0, "largest_atomic_spin_moment_μB": 0.13}, "measured": ["Measured at 295 K: a = 5.686 Å (Zeitschrift für Kristallographie 186, 213, 1989; COD 9008392). The relaxed volume is 8.6% smaller. In the measured cell, the relaxed fractional coordinates put every atom within 0.05 Å of its measured place."], "notes_on_the_results": {"notes": ["Relaxed NiS₂: space group Pa-3, 12 atoms in the primitive cell, 14.00 Å³ per atom, 4.86 g/cm³", "Neighbours: Ni has 6 S at 2.32 Å [NiS₆ octahedron, angles 86 to 94°]. S has 1 S at 2.10 Å and 3 Ni at 2.32 Å. The shortest Ni–Ni distance is 3.90 Å.", "Formation energy: −0.370 eV per atom, from ferromagnetic fcc Ni (space group Fm-3m) and orthorhombic S₈ (space group Fddd).", "Magnetism: undecided, since the lowest states are too close to rank with confidence. The results here are for one of them, which is antiferromagnetic, with no net moment. Spins are opposed in 2/3 of the Ni–Ni pairs at 3.90 Å and in none at 5.52 Å. The spins form alternating (100) layers, 2.8 Å apart. The moments within atomic spheres, whose radii are about 0.4 of each atom's shortest bond and so grow with it, are Ni ±0.13 μB. A first search missed these moments, which only some starts reach. DFT often gives such a metal moments that the real one lacks, so these may not be real.", "This is the lowest state found from nine collinear starts. With the full k-points, and relaxed only where that promised a gain, this state lies 0.1 meV per Ni below the state whose large Ni spins are parallel. This order promised next to none, so its structure is the one to which the parallel start relaxed.", "Band gap (PBEsol): none, so it is a metal. The density of states at the Fermi level, averaged over about 0.1 eV, is 0.69 per eV per atom."]}, "run_times": {"this_calculation": ["PBEsol single point, 9 runs (12 atoms): from 12 s (256 k-points, light settings) to 2.9 min (250 k-points, spin-polarised, light settings) on 4 vCPUs (Intel Xeon), summing to 6.8 min.", "PBEsol single point, 6 runs (spin-polarised): from 8 s (24 atoms, 5×5×5 k-mesh, light settings) to 84 s (12 atoms, 9×9×9 k-mesh) on 16 vCPUs, summing to 4.7 min.", "PBEsol relaxation (12 atoms, 250 k-points, 5 steps): 62 s on 4 vCPUs (Intel Xeon).", "PBEsol single point with band energies (12 atoms, 9×9×9 k-mesh, bands at 432 k-points, spin-polarised): 1.7 min on 16 vCPUs (Intel Xeon).", "Together these used 2.2 vCPU-hours."]}}